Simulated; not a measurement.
{"formula": "WMoO6", "space_group": "P2_1/c", "property": "infrared spectrum", "method": {"name": "r²SCAN, from the harmonic vibrations at Γ and the Born charges", "program": "dft", "known_error": "In our tests of r²SCAN on 200 measured infrared and Raman lines of 41 crystals, half of the frequencies were within 1.6% and nine in ten within 7%, soft ones worst, but no intensity was compared with a measurement."}, "notes": ["By symmetry, the optical modes are 9Ag + 9Bg, seen in Raman spectra alone; and 14Au + 13Bu, seen in infrared spectra alone.", "Only a few kinds of bond are examined in naming a mode's motion, so it may also stretch others.", "The lines are at their harmonic, transverse frequencies, and a negative one is imaginary. Stability away from Γ wasn't calculated. Intensities are areas, averaged over directions and for a mole of the formula as it's written. A relative one has the largest as 100, and is null where symmetry forbids the line. Brackets give the direction of the field that is absorbed. Only the main shares of the kinetic energy are given.", "The values leave out spin–orbit coupling."], "caution": "Some of these results are doubtful; see the notes after them.", "values": {"infrared_active_lines": 27, "strongest_line_cm-1": null, "as_calculated_for_the_unstable_structure": {"strongest_line_cm-1": null, "its_intensity_km_per_mol": null, "total_intensity_km_per_mol": 44970, "highest_polar_longitudinal_frequency_cm-1": 877, "lines": [{"frequency_cm-1": -355, "symmetry": "Au (∥ b)", "relative_intensity": 100, "raman_active": false, "kinetic_energy": "O 73%", "motion": "stretches Mo–O and W–O"}, {"frequency_cm-1": -343, "symmetry": "Bu (⊥ b)", "relative_intensity": 93, "raman_active": false, "kinetic_energy": "O 70%, Mo 16%", "motion": "stretches Mo–O and W–O"}, {"frequency_cm-1": -342, "symmetry": "Bu (⊥ b)", "relative_intensity": 91, "raman_active": false, "kinetic_energy": "O 69%, Mo 17%", "motion": "stretches Mo–O and W–O"}, {"frequency_cm-1": -276, "symmetry": "Bu (⊥ b)", "relative_intensity": 0, "raman_active": false, "kinetic_energy": "O 51%, Mo 25%, W 25%"}, {"frequency_cm-1": -264, "symmetry": "Au (∥ b)", "relative_intensity": 0, "raman_active": false, "kinetic_energy": "O 47%, W 27%, Mo 26%"}, {"frequency_cm-1": -190, "symmetry": "Au (∥ b)", "relative_intensity": 0, "raman_active": false, "kinetic_energy": "W 54%, Mo 42%"}, {"frequency_cm-1": 88, "symmetry": "Bu (⊥ b)", "relative_intensity": 0, "raman_active": false, "kinetic_energy": "O 44%, W 38%, Mo 17%"}, {"frequency_cm-1": 95, "symmetry": "Au (∥ b)", "relative_intensity": 0, "raman_active": false, "kinetic_energy": "O 48%, W 36%, Mo 16%"}, {"frequency_cm-1": 108, "symmetry": "Ag", "relative_intensity": null, "raman_active": true, "kinetic_energy": "O 100%"}, {"frequency_cm-1": 108, "symmetry": "Bg", "relative_intensity": null, "raman_active": true, "kinetic_energy": "O 100%"}, {"frequency_cm-1": 144, "symmetry": "Bg", "relative_intensity": null, "raman_active": true, "kinetic_energy": "O 100%"}, {"frequency_cm-1": 208, "symmetry": "Bu (⊥ b)", "relative_intensity": 0, "raman_active": false, "kinetic_energy": "O 66%, Mo 20%"}, {"frequency_cm-1": 211, "symmetry": "Au (∥ b)", "relative_intensity": 0, "raman_active": false, "kinetic_energy": "O 72%, Mo 16%"}, {"frequency_cm-1": 225, "symmetry": "Ag", "relative_intensity": null, "raman_active": true, "kinetic_energy": "O 100%"}, {"frequency_cm-1": 227, "symmetry": "Au (∥ b)", "relative_intensity": 0, "raman_active": false, "kinetic_energy": "O 83%"}, {"frequency_cm-1": 230, "symmetry": "Au (∥ b)", "relative_intensity": 0, "raman_active": false, "kinetic_energy": "O 58%, W 21%, Mo 21%"}, {"frequency_cm-1": 244, "symmetry": "Bu (⊥ b)", "relative_intensity": 0, "raman_active": false, "kinetic_energy": "O 87%"}, {"frequency_cm-1": 287, "symmetry": "Au (∥ b)", "relative_intensity": 0, "raman_active": false, "kinetic_energy": "O 72%, Mo 16%"}, {"frequency_cm-1": 310, "symmetry": "Bu (⊥ b)", "relative_intensity": 0, "raman_active": false, "kinetic_energy": "O 97%"}, {"frequency_cm-1": 328, "symmetry": "Ag", "relative_intensity": null, "raman_active": true, "kinetic_energy": "O 100%"}, {"frequency_cm-1": 341, "symmetry": "Ag", "relative_intensity": null, "raman_active": true, "kinetic_energy": "O 100%"}, {"frequency_cm-1": 350, "symmetry": "Bg", "relative_intensity": null, "raman_active": true, "kinetic_energy": "O 100%"}, {"frequency_cm-1": 359, "symmetry": "Bu (⊥ b)", "relative_intensity": 6, "raman_active": false, "kinetic_energy": "Mo 52%, W 34%"}, {"frequency_cm-1": 360, "symmetry": "Bg", "relative_intensity": null, "raman_active": true, "kinetic_energy": "O 100%"}, {"frequency_cm-1": 373, "symmetry": "Bu (⊥ b)", "relative_intensity": 6, "raman_active": false, "kinetic_energy": "Mo 46%, W 30%, O 24%"}, {"frequency_cm-1": 374, "symmetry": "Au (∥ b)", "relative_intensity": 0, "raman_active": false, "kinetic_energy": "Mo 46%, W 30%, O 25%"}, {"frequency_cm-1": 410, "symmetry": "Bu (⊥ b)", "relative_intensity": 0, "raman_active": false, "kinetic_energy": "Mo 38%, O 37%, W 25%"}, {"frequency_cm-1": 416, "symmetry": "Au (∥ b)", "relative_intensity": 0, "raman_active": false, "kinetic_energy": "O 90%", "motion": "stretches Mo–O and W–O"}, {"frequency_cm-1": 431, "symmetry": "Bg", "relative_intensity": null, "raman_active": true, "kinetic_energy": "O 100%", "motion": "stretches Mo–O and W–O"}, {"frequency_cm-1": 432, "symmetry": "Au (∥ b)", "relative_intensity": 1, "raman_active": false, "kinetic_energy": "O 59%, Mo 25%, W 16%"}, {"frequency_cm-1": 441, "symmetry": "Bg", "relative_intensity": null, "raman_active": true, "kinetic_energy": "O 100%"}, {"frequency_cm-1": 443, "symmetry": "Ag", "relative_intensity": null, "raman_active": true, "kinetic_energy": "O 100%"}, {"frequency_cm-1": 450, "symmetry": "Ag", "relative_intensity": null, "raman_active": true, "kinetic_energy": "O 100%"}, {"frequency_cm-1": 463, "symmetry": "Au (∥ b)", "relative_intensity": 0, "raman_active": false, "kinetic_energy": "O 50%, Mo 33%, W 17%"}, {"frequency_cm-1": 465, "symmetry": "Bg", "relative_intensity": null, "raman_active": true, "kinetic_energy": "O 100%"}, {"frequency_cm-1": 477, "symmetry": "Ag", "relative_intensity": null, "raman_active": true, "kinetic_energy": "O 100%", "motion": "stretches W–O"}, {"frequency_cm-1": 498, "symmetry": "Bu (⊥ b)", "relative_intensity": 1, "raman_active": false, "kinetic_energy": "O 97%", "motion": "stretches W–O and Mo–O"}, {"frequency_cm-1": 509, "symmetry": "Au (∥ b)", "relative_intensity": 0, "raman_active": false, "kinetic_energy": "O 96%", "motion": "stretches W–O and Mo–O"}, {"frequency_cm-1": 538, "symmetry": "Au (∥ b)", "relative_intensity": 23, "raman_active": false, "kinetic_energy": "O 98%"}, {"frequency_cm-1": 544, "symmetry": "Bu (⊥ b)", "relative_intensity": 21, "raman_active": false, "kinetic_energy": "O 97%"}, {"frequency_cm-1": 548, "symmetry": "Bu (⊥ b)", "relative_intensity": 21, "raman_active": false, "kinetic_energy": "O 97%"}, {"frequency_cm-1": 550, "symmetry": "Ag", "relative_intensity": null, "raman_active": true, "kinetic_energy": "O 100%", "motion": "stretches W–O and Mo–O"}, {"frequency_cm-1": 940, "symmetry": "Bg", "relative_intensity": null, "raman_active": true, "kinetic_energy": "O 100%", "motion": "stretches W–O and Mo–O"}, {"frequency_cm-1": 991, "symmetry": "Bg", "relative_intensity": null, "raman_active": true, "kinetic_energy": "O 100%", "motion": "stretches W–O and Mo–O"}, {"frequency_cm-1": 1030, "symmetry": "Ag", "relative_intensity": null, "raman_active": true, "kinetic_energy": "O 100%", "motion": "stretches W–O and Mo–O"}]}}, "structure": {"cell": {"a": 5.208, "b": 5.319, "c": 9.074, "beta": 125.02}, "sites": [["W", "2a", 0, 0, 0], ["Mo", "2d", 0.5, 0, 0.5], ["O", "4e", 0.1781, 0.2167, 0.4626], ["O", "4e", 0.2476, 0.7171, 0.4626], ["O", "4e", 0.3247, 0.0095, 0.2503]], "relaxed_in": "r²SCAN", "starting_structure": "a calculated one from the Materials Project"}, "ground_state": {"method": "r²SCAN", "program": "dft", "energy_above_hull_meV_per_atom": 75, "magnetic_order": "none"}, "notes_on_the_results": {"notes": ["The mode at 355i cm⁻¹ would give the strongest line if its frequency were real. The second strongest line, at 343i cm⁻¹, is 93% as strong as the strongest, so a small error could make them change places. No line or strength counts as a value, since the structure is unstable.", "The Born charges, as means over directions and each element's atoms, are 13.39 for W, 12.95 for Mo and −4.39 for O. A line's dipole needn't follow from the mean Born charges, since their principal values run from −9.75 to −1.69 for O.", "An imaginary frequency means that in r²SCAN the crystal would distort along that vibration. Moving the atoms along the vibration at 355i cm⁻¹ would lower the space group to P2_1.", "The remaining notes are on the crystal's structure and ground state.", "Another structure of this formula, one from our own calculations in space group Pmn2_1, lies 72 meV per atom below the crystal.", "At its size, the gap in r²SCAN is typically 20 to 40% too narrow, by our tests, and can be under half the real one."]}, "run_times": {"this_property": ["r²SCAN DFPT Γ-point phonons, permittivity and Born charges with their ground state (16 atoms, 120 k-points, further k-points of its own for the field's response): 1.9 min on 16 vCPUs (AMD EPYC)."]}}